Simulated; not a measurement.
{"formula": "Nb3Mo2Pd", "space_group": "P4/mmm", "property": "relaxed structure and formation energy", "method": {"name": "r²SCAN", "program": "dft", "known_error": "On alloys and other crystals with few anions or none in our tests, it missed measured formation enthalpies by 0.05 eV per atom and volumes by 1.5% on average. Its competing phases and elements may have used any of our builds. Put on one zero, their energies agreed within 0.13 meV per atom in nine of ten, but about one magnetic run in fifty ended in another state."}, "notes": ["A learned potential took the relaxation's first steps, and DFT finished it. No distortion of lower symmetry was looked for, except any that an order of spins or orbitals brings, so the crystal may be unstable against one.", "The hull is built from a list of measured and predicted phases of these elements, in the same method. Most of those were relaxed by a learned potential and then loosely by DFT, which in a few left the potential's cell as it was.", "In our tests the cohesive energies of 22 transition metals missed by 0.4 eV per atom on average, and a compound carries its elements' errors in proportion.", "The states at the Fermi level are averaged over about 0.1 eV.", "A label such as Nb1 counts that element's sites, in the structure's order.", "The formation energy is relative to bcc Nb, bcc Mo and fcc Pd (ferromagnetic in r²SCAN, unlike the real metal; the moments lower that metal by about 10 meV per Pd atom).", "Our list of phases has no other structure of this formula, so none was compared."], "structure": {"cell": {"a": 3.249, "c": 9.507}, "sites": [["Nb", "1a", 0, 0, 0], ["Nb", "2g", 0, 0, 0.3259], ["Mo", "2h", 0.5, 0.5, 0.1713], ["Pd", "1d", 0.5, 0.5, 0.5]], "relaxed_in": "r²SCAN", "before_relaxation": {"source": "a calculated one from the Alexandria database", "space_group": "P4/mmm", "cell": {"a": 3.263, "c": 9.59}, "sites": [["Nb", "1a", 0, 0, 0], ["Nb", "2g", 0, 0, 0.3251], ["Mo", "2h", 0.5, 0.5, 0.1707], ["Pd", "1d", 0.5, 0.5, 0.5]]}}, "values": {"formation_energy_eV_per_atom": -0.137, "energy_above_hull_meV_per_atom": 66, "cohesive_energy_eV_per_atom": 5.91, "band_gap_eV": 0.0, "states_at_fermi_level_per_eV_per_atom": 0.89, "unenhanced_sommerfeld_coefficient_mJ_per_K2_per_mol_of_atoms": 2.1, "density_g_per_cm3": 9.55, "volume_Å3_per_atom": 16.72, "magnetic_order": "none", "dimensions_of_bonding": 3, "is_polar": false, "nearest_neighbours_Å": {"Nb–Mo": 2.73, "Nb–Pd": 2.83}, "neighbours": {"Nb1": "8 Mo at 2.82 Å and 6 Nb (2 at 3.10 and 4 at 3.25 Å)", "Nb2": "4 Mo at 2.73 Å, 4 Pd at 2.83 Å and 6 Nb (1 at 3.10, 4 at 3.25 and 1 at 3.31 Å)", "Mo": "8 Nb (4 at 2.73 and 4 at 2.82 Å), 1 Pd at 3.12 Å and 5 Mo (4 at 3.25 and 1 at 3.26 Å)", "Pd": "8 Nb at 2.83 Å, 2 Mo at 3.12 Å and 4 Pd at 3.25 Å"}, "lowest_mixture_of_other_formulas": [{"formula": "Nb5Mo4", "space_group": "P-3m1", "share_of_atoms": 0.75, "formation_energy_eV_per_atom": -0.125, "structure_is_by_analogy": true}, {"formula": "NbPd2", "space_group": "Immm", "share_of_atoms": 0.25, "formation_energy_eV_per_atom": -0.436, "structure_is_from": "the Materials Project"}], "energy_above_that_mixture_meV_per_atom": 66}, "notes_on_the_results": {"notes": ["No lower state came from starting with parallel or opposed spins."]}, "run_times": {"relaxation_and_ground_state": ["The learned potential PET-MAD, first guess at the structure, which DFT may not use (6 atoms): 11 s on 4 vCPUs (AMD EPYC).", "r²SCAN single point, 20 runs: from 6 s (6 atoms, 384 k-points, light settings) to 31 s (12 atoms, 192 k-points, spin-polarised, light settings) on 4 vCPUs (AMD EPYC), summing to 4.3 min.", "r²SCAN relaxation (6 atoms, 384 k-points, 6 steps): 15 s on 4 vCPUs (AMD EPYC).", "r²SCAN single point with band energies (6 atoms, 432 k-points, bands at 205 k-points): 17 s on 4 vCPUs (AMD EPYC).", "Together these used 20 vCPU-minutes."]}}